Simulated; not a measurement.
{"formula": "La7IrI12", "space_group": "R-3", "property": "electric field gradients and quadrupole couplings", "method": {"name": "r²SCAN+rVV10", "program": "dft", "known_error": "These runs use the DFT code's usual PAW data, as the ground state did."}, "notes": ["The gradients are for atoms at rest. Vzz is the tensor's principal value of largest size. A coupling is the size of eQVzz/h, for the isotope's tabulated quadrupole moment Q (Stone, IAEA, INDC(NDS)-0833, 2021). A site's number counts its element's sites in the structure's order.", "Spin–orbit coupling is left out, which can move the gradients at and beside Ir and I. In our tests it moved some heavy elements' by next to nothing, and Bi's in Bi₂Se₃ by over half.", "The remaining notes are on the crystal's structure and ground state.", "r²SCAN+rVV10 can choose the wrong magnetic order, or give one to a crystal that really has none."], "caution": "Some of these results are doubtful; see the notes after them.", "values": {"sites": {"La1": {"Vzz_1e21_V_per_m2": -2.78, "asymmetry": 0.24, "isotope": "139La", "quadrupole_coupling_size_MHz": 13.9, "highest_NQR_line_MHz": 2.95}, "La2": {"Vzz_1e21_V_per_m2": -8.82, "asymmetry": 0.11, "isotope": "139La", "quadrupole_coupling_size_MHz": 43.9, "highest_NQR_line_MHz": 9.4}, "Ir": {"Vzz_1e21_V_per_m2": 46.4, "asymmetry": 0.25, "Vzz_axis": "towards a neighbouring La", "isotope": "191Ir", "quadrupole_coupling_size_MHz": 916, "highest_NQR_line_MHz": 463}, "I1": {"Vzz_1e21_V_per_m2": 12.9, "asymmetry": 1.0, "isotope": "127I", "quadrupole_coupling_size_MHz": 215, "highest_NQR_line_MHz": 57.0}, "I2": {"Vzz_1e21_V_per_m2": 3.11, "asymmetry": 0.53, "isotope": "127I", "quadrupole_coupling_size_MHz": 51.7, "highest_NQR_line_MHz": 14.8}}}, "structure": {"cell": {"a": 16.152, "c": 10.912}, "sites": [["La", "3a", 0, 0, 0], ["La", "18f", 0.0447, 0.1609, 0.3471], ["Ir", "3b", 0, 0, 0.5], ["I", "18f", 0.02, 0.5883, 0.164], ["I", "18f", 0.053, 0.1905, 0.8443]], "relaxed_in": "r²SCAN+rVV10", "starting_structure": "a calculated one from the Alexandria database"}, "ground_state": {"method": "r²SCAN+rVV10", "program": "dft", "energy_above_hull_meV_per_atom": 16, "magnetic_order": "antiferromagnetic"}, "notes_on_the_results": {"notes": ["The gradient at Ir is less sure than the known error says.", "The gradients are those of the magnetic state, whose order, uneven filling of the orbitals or slight distortion can give a site a gradient or an asymmetry that the structure's symmetry forbids. Where it makes a site's atoms differ, the largest is given. Vzz runs from −8.82 to −3.26 at La2, from −12.8 to +12.9 at I1 and from +2.85 to +3.11 at I2. An NQR line leaves out the hyperfine field of that order, which would split it.", "Where the asymmetry is near 1, Vzz's sign and axis say little.", "The remaining notes are on the crystal's structure and ground state.", "In its magnetic order, a distortion strains the crystal by up to 0.9% and shifts atoms by up to 0.08 Å, which is averaged out in the structure that is given.", "The ground state's band edges weren't searched for again with spin–orbit coupling, so its gap with that may be too wide.", "In r²SCAN+rVV10, a gap as narrow as this crystal's is often half the real one, or less."]}, "run_times": {"this_property": ["r²SCAN+rVV10 single point with electric field gradients (40 atoms, 80 k-points, spin-polarised): 8.7 min on 60 vCPUs (Intel Xeon)."]}}